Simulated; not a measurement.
{"formula": "SrYF5", "space_group": "C2/c", "property": "point defect", "of": {"defect": "La on Sr's site"}, "method": {"name": "r²SCAN supercell at one k-point, searched from several starting structures in PBEsol, corrected for its size, and set against HSE06's band edges", "program": "VASP 6.6.1, with our DFT code for the band edges and the permittivity, and pydefect 0.10.1 for the correction"}, "notes": ["Charges from +1 to −1 were calculated, in a supercell of 56 atoms whose images lie 9.8 Å apart. There, at one mean-value k-point, away from Γ, VASP relaxed twelve defect structures with PBEsol, and then, with r²SCAN, the best at each charge that the defect held. A relaxation stops, often at its first step in the second functional, once it is predicted to gain under 4 meV more in the first or 8 meV in the second, and that gain is counted. One that runs out of steps may have up to 50 meV left. The size correction (after Kumagai and Oba) uses a static permittivity of 8 to 32 by axis.", "Where La has a partly filled d or f shell, its levels are less sure, since r²SCAN misplaces such a shell.", "The remaining notes are on the crystal's structure and ground state.", "The gap of a halide in r²SCAN is typically 25 to 35% too narrow, by our tests."], "caution": "Some of these results are doubtful; see the notes after them.", "structure": {"cell": {"a": 4.289, "b": 15.66, "c": 5.673, "beta": 93.2}, "sites": [["Sr", "4e", 0, 0.1766, 0.25], ["Y", "4e", 0, 0.4239, 0.25], ["F", "4e", 0, 0.8757, 0.25], ["F", "8f", 0.0081, 0.3106, 0.0007], ["F", "8f", 0.2354, 0.4617, 0.6028]], "relaxed_in": "r²SCAN", "starting_structure": "a calculated one, made by putting other elements into a structure from the Materials Project or the Crystallography Open Database and relaxing it with the learned potential PET-OMat"}, "values": {"host_band_gap_eV": 9.48, "stable_charges": [1, 0, -1], "transition_levels": [{"charges": "+1/0", "above_valence_band_eV": 8.26, "below_conduction_band_eV": 1.23}, {"charges": "0/-1", "above_valence_band_eV": 8.72, "below_conduction_band_eV": 0.77}], "formation_energy_with_fermi_level_at_valence_band_top_eV": {"+1": -7.37, "0": 0.89, "-1": 9.61}, "formation_energy_with_fermi_level_in_mid_gap_eV": -2.63, "growth_for_these_energies": {"favours_the_defect": "most", "chemical_potentials_from_elements_at_0_K_eV": {"La": -0.09, "Sr": -0.91}, "in_equilibrium_with": ["the phases into which the crystal would decompose, in its place", "elemental Y", "solid YF₃ from the Materials Project", "solid Sr₄Y₃F₁₇ (structure by analogy)", "solid LaF₃ from the Materials Project"]}, "unpaired_electrons": {"+1": 0, "0": 1, "-1": 2}, "capture_of_a_carrier": {"charge_before": 0, "captures": "hole", "zero_phonon_line_eV": 8.26, "relaxation_energy_eV": 1.81, "mean_phonon_energy_meV": 39, "huang_rhys_factor": 46.1, "classical_barrier_to_nonradiative_capture_eV": 5.74, "emission_peak_if_radiative_eV": 6.45, "emission_width_at_300_K_eV": 0.78}}, "ground_state": {"method": "r²SCAN", "program": "our DFT code", "energy_above_hull_meV_per_atom": 16, "magnetic_order": "none"}, "notes_on_the_results": {"notes": ["Aligned by the mean electrostatic potential, HSE06's valence-band top lies 1.06 eV below r²SCAN's, and its conduction-band bottom 0.38 eV above r²SCAN's, whose gap is 8.04 eV with the supercell's settings. Unless it is said below, a deep level stays put while those edges move, so its depth changes by that edge's shift.", "At a charge of +1, it has 10 F at 2.46 to 2.79 Å, where Sr had 10 F at 2.53 to 2.95 Å. At a charge of 0, with one unpaired electron and 90% of the atoms' spin on one La and one Y, it has 9 F at 2.50 to 2.78 Å, where Sr had 10 F at 2.53 to 2.95 Å (of which 1 F is now 3.18 Å away), and lies 0.3 Å off the site. At a charge of −1, with two unpaired electrons and 87% of the atoms' spin on one La and two Y, it has 9 F at 2.50 to 2.95 Å, where Sr had 10 F at 2.53 to 2.95 Å (of which 1 F is now 3.17 Å away).", "These energies put the crystal 16 meV per atom above its competing phases of other formulas, which is within the functional's error, so it is taken as level with them, which narrows the chemical potentials' range or fixes them.", "At a charge of 0 the defect can capture a hole from the valence-band top, which frees 8.26 eV. The atoms then move, by 4.5 amu^½ Å in mass-weighted distance, and give 1.81 eV to phonons, so the emission peaks at 6.45 eV. Of that relaxation, 0.69 eV is the correction for the cell's size, mostly for the ions' polarisation beyond it. The motion and its forces are only those within the cell. By the forces that set off that motion, the phonons' mean energy is 39 meV, and so the Huang–Rhys factor is 46. That makes the band 0.63 eV wide at half its height in the cold, and 0.78 eV at 300 K. The two states' parabolas cross 5.7 eV up, which is the classical barrier to capture without light. Any error in HSE06's gap passes into these energies. Stiff modes rule the phonons' mean energy, so the Huang–Rhys factor is a lower bound. The hole is taken from its band's edge, though by this method it first traps itself in this crystal, by 1.85 eV, which would lower the zero-phonon line by as much. In our tests in GaN, this method's emission peaks were 0.15 to 0.9 eV too low.", "F₂ is taken as no richer than at 1000 K and 1 bar, and all else is at 0 K. With the Fermi level less than 7.37 eV above the valence-band top its energy is below zero, so it would form until it had pushed the Fermi level back.", "By this method, the last electron at a charge of −1 is bound hardly more deeply, if at all, than one that traps itself in the perfect crystal, which gains 1.15 eV with its self-interaction avoided. So it may belong or pass to the host, and that charge may not be stable. Each charge's spin was chosen at a k-point that splits degenerate levels, and in PBEsol unless another came close there, so a higher one may be the true one. Only the nearest neighbours are listed, so longer bonds may be left out. HSE06 often makes so wide a gap too narrow, by a few tenths of an eV or, in the widest, by over 2 eV, so levels may lie further from one edge or both than is given, and one just inside the true gap may be missed. The edges' error also passes into the formation energies of charged states, and of those with a shallow or localised carrier."], "on_the_method": {"known_error": "Twenty donors' levels were 0.15 eV from measured ones on average, but the seven deeper than 0.1 eV were 0.4 off and the worst 1.4; formation energies were 0.5 eV off for Schottky and Frenkel pairs, nearly all in halides, and a like calculation of neutral oxygen vacancies was 0.8 eV off."}}, "run_times": {"this_property": ["Our DFT code, r²SCAN single point (14 atoms, 48 k-points): 7 s on 4 vCPUs (AMD EPYC).", "Our DFT code, HSE06 single point with band energies (14 atoms, 36 k-points, bands at 3 k-points): 39 s on 16 vCPUs (AMD EPYC).", "Our DFT code, r²SCAN single point with band energies (14 atoms, 108 k-points, bands at 4 k-points): 11 s on 4 vCPUs (AMD EPYC).", "Our DFT code, r²SCAN DFPT Γ-point phonons, permittivity and Born charges with their ground state (14 atoms, 48 k-points, further k-points of its own for the field's response): 29 s on 16 vCPUs (AMD EPYC).", "pydefect, finite-size charge corrections, 13 runs: 2 s each on 4 vCPUs, summing to 26 s.", "Its runs, timed or not, include those on the perfect crystal, and any on an element, but not those behind its hull of competing phases."]}}